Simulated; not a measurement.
{"formula": "AgInS2", "space_group": "R-3m", "property": "point defect", "of": {"defect": "interstitial Ag"}, "method": {"name": "r²SCAN supercell at one k-point, searched from several starting structures in PBEsol, corrected for its size, and set against HSE06's band edges", "program": "VASP 6.6.1, with our DFT code for the band edges and the permittivity, and pydefect 0.10.1 for the correction", "known_error": "This sort of defect wasn't checked systematically, but donors' levels deeper than 0.1 eV were 0.4 eV from measured ones on average, and anion vacancies' 0.6 eV; formation energies were 0.5 eV off for Schottky and Frenkel pairs, nearly all in halides, and a like calculation of neutral oxygen vacancies was 0.8 eV off."}, "notes": ["Where Ag has a partly filled d or f shell, its levels are less sure, since r²SCAN misplaces such a shell.", "Only its likeliest places were calculated, so a lower one may have been missed. Only the nearest neighbours are listed, so longer bonds may be left out.", "The remaining notes are on the crystal's structure and ground state.", "The measured crystal that matches it was made under high pressure, and may be only metastable at normal pressure.", "A real form can lie above another if it is made at high pressure or temperature. DFT can also misrank two forms, as r²SCAN puts rutile above anatase, and hcp Co above bcc.", "r²SCAN puts Cu's and Ag's filled d levels too high, so such a compound's gap is typically 0.6 to 1.1 eV too narrow, and can close."], "caution": "Some of these results are doubtful; see the notes after them.", "values": {"host_band_gap_eV": 0.91, "stable_charges": [1, 0], "transition_levels": [{"charges": "+1/0", "above_valence_band_eV": 0.9, "below_conduction_band_eV": 0.01, "kind": "shallow donor"}], "formation_energy_with_fermi_level_at_valence_band_top_eV": {"+1": -0.13, "0": 0.77}, "formation_energy_with_fermi_level_in_mid_gap_eV": 0.32, "growth_for_these_energies": {"favours_the_defect": "most", "chemical_potentials_from_elements_at_0_K_eV": {"Ag": 0.0}, "in_equilibrium_with": ["the phases into which the crystal would decompose, in its place", "elemental Ag"]}, "opposite_growth": {"chemical_potentials_from_elements_at_0_K_eV": {"Ag": -0.17}, "in_equilibrium_with": ["the phases into which the crystal would decompose, in its place", "solid AgIn₅S₈ from the Materials Project", "solid AgS₂ (structure by analogy)"], "adds_to_formation_energy_eV": 0.17}}, "structure": {"cell": {"a": 3.787, "c": 19.266}, "sites": [["Ag", "3a", 0, 0, 0], ["In", "3b", 0, 0, 0.5], ["S", "6c", 0, 0, 0.2442]], "relaxed_in": "r²SCAN", "starting_structure": "a calculated one from the Materials Project"}, "ground_state": {"method": "r²SCAN", "program": "our DFT code", "energy_above_hull_meV_per_atom": 44, "magnetic_order": "none"}, "notes_on_the_results": {"notes": ["Charges from +3 to −1 were calculated, in a supercell of 48 atoms whose images lie 10.2 Å apart. There, at one mean-value k-point, away from Γ, VASP relaxed ten defect structures with PBEsol, and then, with r²SCAN, the best at each charge that the defect held. A relaxation stops, often at its first step in the second functional, once it is predicted to gain under 4 meV more in the first or 8 meV in the second, and that gain is counted. One that runs out of steps may have up to 50 meV left. The size correction (after Kumagai and Oba) uses a static permittivity of 17 to 28 by axis. Across a direct gap of only 0.43 eV that permittivity may be too large, and so the correction too small.", "Aligned by the mean electrostatic potential, HSE06's valence-band top lies 0.45 eV below r²SCAN's, and its conduction-band bottom 0.07 eV above r²SCAN's, whose gap is 0.38 eV with the supercell's settings. Unless it is said below, a deep level stays put while those edges move, so its depth changes by that edge's shift.", "The level (+1/0) is shallow: no deeper state of its electron was found by a search that began in PBEsol, and a hydrogen-like model with a calculated band mass of 0.43 free-electron masses binds it by roughly 0.01 eV.", "At a charge of +1, it has 3 S at 2.44 to 2.49 Å and 3 Ag at 2.85 to 2.93 Å, and one Ag atom has moved 1.5 Å away from it.", "These energies put the crystal 13 meV per atom above its competing phases of other formulas, which is within the functional's error, so it is taken as level with them, which narrows the chemical potentials' range or fixes them.", "With the Fermi level at the valence-band top, the formation energy is 3.82 eV at a charge of −1. By these runs that charge is never stable, and in a larger cell the defect may not keep it.", "With the Fermi level less than 0.13 eV above the valence-band top its energy is below zero, so it would form until it had pushed the Fermi level back.", "The remaining notes are on the crystal's structure and ground state.", "The crystal lies 44 meV per atom above another structure of this formula, a measured one (COD 1509402) in space group I-42d."]}, "run_times": {"this_property": ["Our DFT code, r²SCAN single point (4 atoms, 108 k-points): 2 s on 4 vCPUs (AMD EPYC).", "Our DFT code, HSE06 single point with band energies (4 atoms, 196 k-points, bands at 2 k-points): 20 s on 16 vCPUs (AMD EPYC).", "Our DFT code, HSE06 single point (4 atoms, 196 k-points): 10 s on 16 vCPUs (AMD EPYC).", "Our DFT code, r²SCAN single point with band energies (4 atoms, 256 k-points, bands at 4 k-points): 3 s on 4 vCPUs (AMD EPYC).", "Our DFT code, r²SCAN DFPT Γ-point phonons, permittivity and Born charges with their ground state (4 atoms, 500 k-points, 2,916-point k-mesh for the density and further k-points of its own for the field's response): 32 s on 16 vCPUs (AMD EPYC).", "pydefect, finite-size charge corrections, 10 runs: 2 to 3 s each on 4 vCPUs, summing to 24 s.", "Its runs, timed or not, include those on the perfect crystal, and any on an element, but not those behind its hull of competing phases."]}}